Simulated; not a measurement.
{"formula": "YCuAl", "space_group": "P-62m", "property": "dilute substitutional solute", "of": {"solute": "Si"}, "method": {"name": "r²SCAN supercell, relaxed in a fixed cell and corrected for its strain", "program": "dft", "known_error": "In pure non-magnetic metals, plain r²SCAN missed 22 measured heats of solution by 0.13 eV on average and up to 0.5, 32 changes of volume by 0.6 Å³ and up to 3.8, with transition metals' the worst, and 18 bindings with a vacancy by 0.07 eV and up to 0.2, and all three heats at saturation were 0.3 to 0.7 eV too high; no compound was checked."}, "notes": ["One atom of Si took the place of one of Cu or Al or Y in a supercell of 54 atoms that repeats every 10.6 Å, and the atoms were relaxed in the fixed cell. Each of four unlike sites was calculated.", "An element's sites are numbered in the order in which the structure lists them."], "caution": "The crystal's structure or ground state is in some doubt; see the notes after the results.", "structure": {"cell": {"a": 7.034, "c": 3.995}, "sites": [["Y", "3f", 0.4147, 0, 0], ["Cu", "1a", 0, 0, 0], ["Cu", "2d", "1/3", "2/3", 0.5], ["Al", "3g", 0.7668, 0, 0.5]], "relaxed_in": "r²SCAN", "starting_structure": "a calculated one from the Materials Project"}, "values": {"replaces": "Cu", "site": ["Cu", "2d", "1/3", "2/3", 0.5], "heat_of_solution_from_its_element_eV": -1.6, "chemical_potential_of_the_replaced_atom_for_that_heat_from_its_element_eV": -0.52, "heat_of_solution_at_saturation_eV": -0.04, "change_of_volume_Å3_per_solute_atom": 0.4}, "ground_state": {"method": "r²SCAN", "program": "dft", "energy_above_hull_meV_per_atom": 0, "magnetic_order": "none"}, "notes_on_the_results": {"notes": ["Its heat of solution on Cu2 is −1.60 eV, counted from Si (space group Fd-3m), so dissolving it gives off heat. That is for the growth of the host that favours the solute most, with a chemical potential, counted from the element at 0 K, of −0.52 eV for Cu, in equilibrium with solid YAl from the Materials Project. The heat would be −1.10 eV on Al, −0.61 eV on Cu1 and 1.47 eV on Y, in the growth that favours each. So those differences needn't be site preferences. The Si prefers the site of Cu2 to that of Al by 0.66 eV where the host is grown poorest in Cu, the site of Cu2 to that of Al by 0.45 eV where it is poorest in Al, and the site of Cu2 to that of Al by 0.53 eV where it is poorest in Y. At saturation the heat on Cu2 is −0.04 eV, with chemical potentials, counted from the elements at 0 K, of −1.37 eV for Si and −0.33 eV for Cu, in equilibrium with solid YAl₂ from the Materials Project and solid YCuSi from the Materials Project. With little or no cost even then, it may dissolve far beyond the dilute limit, or form a compound that isn't listed.", "With the Si on Cu2, relaxing moves the nearest atoms: 3 Al by 0.02 Å inwards; 6 Y by 0.04 Å outwards. The Si stays on the site, and as nearest neighbours has 3 Al at 2.75 Å and 6 Y at 2.95 Å. By the cell's stress and the host's bulk modulus, each atom of Si would swell the crystal by 0.4 Å³, or 2% of a mean atom's volume. This state has no moments, and no run started with one on the solute.", "On Al the Si would change the volume by −4.9 Å³, and has 4 Cu at 2.53 to 2.76 Å and 2 Al at 2.85 Å. On Cu1 it would change the volume by +2.4 Å³, and has 6 Al at 2.65 Å and 3 Y at 2.95 Å. On Y it would change the volume by −12.6 Å³, and has 5 Cu at 2.50 to 2.57 Å, 6 Al at 2.84 to 3.69 Å and 3 Y at 3.54 to 3.64 Å.", "No site between the atoms was calculated. Each cell was relaxed again after the Si had been pushed 0.3 Å off its place, so that no symmetry could hold it. That gained no more than 0.02 eV. A lower form may still have been missed. Zero-point motion and the entropy of vibrations are left out.", "The remaining notes are on the crystal's structure and ground state.", "Learned potentials relaxed some other structures of this formula and put them higher, and DFT didn't calculate them, so one may still be lower."]}, "run_times": {"this_property": ["Choice of a supercell: 2 s on 16 vCPUs (AMD EPYC).", "r²SCAN single point, 11 runs: from 36 s (9 atoms, 1,050 k-points) to 3.0 min (54 atoms, 3×3×3 k-mesh, spin-polarised) on 16 vCPUs, summing to 17 min.", "r²SCAN relaxation in a fixed cell, 12 runs (54 atoms, 3×3×3 k-mesh): from 34 s (5 steps) to 90 s (10 steps) on 16 vCPUs, summing to 11 min.", "Together these used 7.7 vCPU-hours.", "Its runs, timed or not, include those on the perfect crystal, but not any shared ones behind its elements' energies and its competing phases."]}}